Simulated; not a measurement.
{"title": "A matched pair for the selective deposition of Mo: MoCl₅, with no inhibitor, on H-terminated SiGe and on SiO₂", "precursor": "MoCl₅ [molybdenum pentachloride]", "co-reactant": "H₂ [hydrogen]", "series": ["Selective deposition: MoCl₅ [molybdenum pentachloride], with no inhibitor, on two surfaces. The first is each member in turn, and the second is amorphous SiO₂ with 4.1 OH per nm²", "Selective deposition: each precursor, with no inhibitor, on two surfaces. The first is Si₀.₅Ge₀.₅(100)-(2×1), with one H on each dimer atom, and the second is amorphous SiO₂ with 4.1 OH per nm²"], "method": "Plane-wave PAW DFT, on periodic slabs. Learned potentials quenched any glass and proposed the poses and paths, and r²SCAN+rVV10 refined the lowest, so it gives the structures, bond lengths and charges. The other functionals' energies are single points on those structures, with hybrids only where the slab has a gap. A lower pose or path may exist, and only a few sorts of first reaction were searched.", "known_errors": "Such calculations failed our test of whether they predict a measured selectivity. A kinetic rule, which we fixed beforehand, turned their energies into a call of growth on one surface, on the other, or with no selectivity. It was right for 22 of 50 published cases (44%), where always saying “no selectivity” is right for 25. Of the 25 selective cases it got 6 and had 3 backwards, and it called 9 of the other 25 selective. Where all the functionals agreed it was right for 19 of 38. On 24 further cases it got 11, as does that same guess. This tests the slabs, the energies and that rule together, and says nothing of any one energy's accuracy. The simpler comparisons of rates that are given here weren't tested themselves, and neither they nor the methods' agreement should be read as a forecast of whether or where a film grows. Each surface is one small, ideal patch, which is taken to stay as it is. A rate is that of the most reactive site that was found, however scarce, so a face with few such sites can seem as reactive as one with many. Steps, grain boundaries, dirt, later reactions, the precursor's decomposition in the gas and the growth of nuclei are left out, so a ratio of first steps' rates isn't a film's selectivity. This method's transition states missed our check against measurements: r²SCAN+rVV10 put 18 of 19, mostly of small molecules on silicon and metals, lower against the gas than experiments do, and was off by 0.38 eV on average (76% of their mean size, or 3.7 decades in a rate at 250 °C), and rev-vdW-DF2 by 0.30 eV (59%). A second check judged r²SCAN+rVV10's mean errors by pass marks that we fixed beforehand. Its measurements are mostly of small molecules, and its desorptions mostly of weakly bound ones, near 200 K. The 55 free-energy barriers to desorption from metals were 22% off, mostly too high, which passes, but is no better than guessing one value for all (rev-vdW-DF2 was 30% off, mostly too low, and misses). Without Au and Ag r²SCAN+rVV10's error is 32%, which would miss. The 31 on bare oxides and graphite were 18% off, which passes (rev-vdW-DF2 was 29% off, and misses). The 20 prefactors of desorption were 1.5 decades off, mostly too high, which only just passes, but is no better than guessing one value for all. The 16 free-energy barriers to a first reaction on metals were 26% off, mostly too low, which misses (rev-vdW-DF2 was 26% off, mostly too low, and misses). The 14 free-energy barriers to a layer's decomposition on metals were 51% off, mostly too high, which misses, and is no better than guessing one value for all (rev-vdW-DF2 was 50% off, and misses). The worst was four times too high, in a perfect layer that left its fragments no free site, and 3 more layers gave no value. The 10 chances that a precursor reacts at a collision were 4.2 decades off, too high in 8, which misses, and is no better than guessing one value for all (rev-vdW-DF2 was 4.0 decades off, too high in 8, and misses). About half of those references are our estimates from the dose that saturates a face, whereas the calculation is for its best site. The 12 chances that H₂ or CH₄ reacts at a collision with a metal were 1.6 decades off, too high in 12, which passes (rev-vdW-DF2 was 1.0 decades off, too high in 10, and passes). The 43 full layers' densities were 27% off, which misses. On metals the outcome was right for 42 of 43 molecules that react on heating, and 18 of 27 that leave whole, which misses. Another 5 of its slowest cases hadn't ended. No rate was checked for a precursor of Mo, Ru or Hf, on a native oxide, or for any precursor on a layer. Our H-terminated SiGe(100) is taken to keep all its H, but a dimer's loss of H₂ costs only 1.7 eV on average in r²SCAN+rVV10. So a hot face has some bare dimers, whose reactions are left out, and can outweigh those that are given. The SiO₂ slab isn't in its lowest form. The values here count from the slab as it was prepared, unless they say otherwise.", "definitions": "Energies are electronic ones, in eV, with no zero-point term. A binding energy, a top and a reaction energy count from the surface and the molecule apart, and are negative where they lie lower. A reaction's top is its highest saddle, or what stands in for one, and its products may lie higher still. Its barrier is that top above the whole molecule's bound state, as it's given. No barrier was searched between that state and the gas or a path's start, so the desorption barrier is taken as the binding's size. A reaction's values are those of the site where its path was followed, and its product may lie lower at another. A table of the fastest reaction's rates takes each method's own fastest at each temperature. A star marks what is bound to the surface, and ·H a molecule or ligand that has taken up a hydrogen.", "rates": {"about": "Rates are by transition-state theory, from each named method's energies on r²SCAN+rVV10's structures, with a value for each temperature. The spread is the range of the methods' logarithms. rev-vdW-DF2 and optB88-vdW are close kin, so their agreement shows little. Gases are ideal, with their translation, rigid rotation, symmetry number and spin. Calculated vibrations are r²SCAN+rVV10's harmonic ones, of the whole molecule and of the surface's light atoms that it engages. A small imaginary one counts as real, and any under 50 cm⁻¹ is raised to that. Estimated vibrations come from a rule of ours, which turns a gas's rigid motions into soft vibrations and is fitted to calculated ones, so their prefactors are only typical ones. On 919 calculated states, most of them outside that fit, it misses the free energy's thermal part by 12% on average (about 13-fold in a rate at 280 °C), and by far more with bulky ligands, so it's shifted to match a like calculated state where there is one. Where H₂ meets a precursor's fragment, the estimate for a top or an added product is instead the median of the like calculated ones, which misses those by 7% on average. Every site is taken to cover 0.2 nm², to match the calculated one, to ignore its neighbours and to trap each molecule that strikes it while it's empty. Desorption follows from that by detailed balance. “At once” marks a constant over kT/h, about 10¹³ s⁻¹, where this theory fails and no spread is given. A reaction's rate is how fast an unreacted site is converted for good, if that were its only reaction. A product can fall back until its by-product leaves, or until a further step uses it up, which is assumed to take a second. Only the time that a site spends unreacted is counted, so a rate can exceed that step's. The rate includes the wait for a molecule, so it can't exceed the collisions, and methods that all reach that limit may still differ on the barrier. Tunnelling, other conformers and a weakly bound molecule's free gliding are left out, so the spread isn't the whole error. These are single steps on an ideal face, and not rates of growth.", "celsius": [250, 400, 550], "pressures_Pa": {"precursor": 10, "co-reactant": 100}}, "surfaces": {"H-terminated SiGe": {"is": "Si₀.₅Ge₀.₅(100)-(2×1), with one H on each dimer atom", "note": "The alloy is one random arrangement, with each layer half Ge and every dimer Si–Ge, whereas Ge gathers at a real face.", "slab's_band_edges_from_the_vacuum_eV": {"r²SCAN+rVV10": {"highest_filled": -5.06, "lowest_empty": -3.38}, "HSE06-D3(BJ)": {"highest_filled": -5.27, "lowest_empty": -3.2}}}, "SiO₂": {"is": "amorphous SiO₂ with 4.1 OH per nm²", "note": "This is one patch of 1.5 nm² of one glass, whose sites differ from each other and from other patches'. It has strained small rings, and hollows about 5 Å deep.", "slab's_band_edges_from_the_vacuum_eV": {"r²SCAN+rVV10": {"highest_filled": -8.15, "lowest_empty": -1.93}, "HSE06-D3(BJ)": {"highest_filled": -9.09, "lowest_empty": -1.75}}}}, "precursor_on_the_clean_surfaces": {"H-terminated SiGe": {"cell": "1.22 nm², 80 atoms before the gas, 2×2 k-points and 510 eV", "doubts": ["Some of these results are doubtful; see the notes after them."], "whole_molecule": {"held_by": "1 bond between its Mo and the face's H", "shortest_distances_Å": {"its Mo to the face's H": 1.93}, "its_most_stretched_bond": "Mo–Cl, by 5%", "binding_energy_eV": {"r²SCAN+rVV10": -0.83, "rev-vdW-DF2": -0.8, "optB88-vdW": -0.99, "HSE06-D3(BJ)": -1.08, "spread": "0.28 eV (34%)"}, "vibrations": "calculated", "desorption": {"log10_prefactor_per_second_at_400_C": 16.3, "log10_rate_constant_per_second": {"r²SCAN+rVV10": [9.6, 11.1, 12.0], "rev-vdW-DF2": [9.9, 11.4, 12.3], "optB88-vdW": [8.1, 10.0, 11.1], "HSE06-D3(BJ)": [7.2, 9.3, 10.6], "spread": [2.7, 2.1, 1.7]}}}, "fastest_reaction_by_r²SCAN+rVV10_at_400_C": {"equation": "Ge–H* + MoCl₅ → Ge–MoCl₄* + HCl", "sort": "exchange of its Cl with the face's Ge–H", "lengths_at_its_top_Å": {"Ge–H, parting": 1.84, "H–Cl, forming": 1.64, "Mo–Ge, forming": 2.91}, "barrier_eV": {"r²SCAN+rVV10": 0.56, "rev-vdW-DF2": 0.54, "optB88-vdW": 0.6, "HSE06-D3(BJ)": 0.49, "spread": "0.11 eV (20%)"}, "reaction_energy_with_the_by_product_in_the_gas_eV": {"r²SCAN+rVV10": -0.52, "rev-vdW-DF2": -0.5, "optB88-vdW": -0.62, "HSE06-D3(BJ)": -0.99, "spread": "0.49 eV (94%)"}, "desorption_barrier_of_the_by_product_eV": {"r²SCAN+rVV10": 0.16, "rev-vdW-DF2": 0.09, "optB88-vdW": 0.14, "HSE06-D3(BJ)": 0.15, "spread": "0.07 eV (44%)"}, "vibrations": "calculated", "log10_prefactor_per_second_at_400_C": 12.5}, "log10_rate_of_the_fastest_reaction_per_site_per_second": {"r²SCAN+rVV10": [2.0, 1.5, 1.3], "rev-vdW-DF2": [1.8, 1.4, 1.2], "optB88-vdW": [3.0, 2.4, 2.0], "HSE06-D3(BJ)": [4.1, 3.7, 3.1], "spread": [2.3, 2.3, 1.9]}, "other_reactions": [{"equation": "Si–H* + MoCl₅ → Si–Cl* + MoHCl₄", "doubts": ["Some of these results are doubtful; see the notes after them."], "r²SCAN+rVV10": {"reaction_energy_with_the_by_product_in_the_gas_eV": -0.19}, "notes_on_the_results": {"doubts": ["Its saddle is very loose, or another motion's."]}}, {"equation": "Ge–H* + MoCl₅ → Ge–Cl* + MoHCl₄", "r²SCAN+rVV10": {"reaction_energy_with_the_by_product_in_the_gas_eV": -0.02}}, {"equation": "Si–H* + MoCl₅ → Si–MoCl₄* + HCl", "r²SCAN+rVV10": {"reaction_energy_with_the_by_product_in_the_gas_eV": -0.38}}, {"equation": "MoCl₅ → MoCl₅*, with new covalent bonds", "r²SCAN+rVV10": {"reaction_energy_eV": -0.54}, "notes_on_the_results": {"doubts": ["At 400 °C its product mostly falls back."]}}, {"equation": "MoCl₅ → MoCl₄* + Cl*, opening one of the face's Si–Ge bonds", "doubts": ["Some of these results are doubtful; see the notes after them."], "r²SCAN+rVV10": {"reaction_energy_eV": -1.14}, "notes_on_the_results": {"doubts": ["At 400 °C its product mostly falls back.", "A stretch of its way has no located saddle, and a higher one may lie there.", "Its reaction energy is that of a lower form of the product, to which no way was calculated."]}}], "notes_on_the_results": {"doubts": ["D3's coefficients for Mo switch near these structures, by a step of about 0.10 eV for each such atom, so HSE06-D3(BJ)'s values are less sure."]}}, "SiO₂": {"cell": "1.45 nm², 101 atoms before the gas, 1×1 k-points and 540 eV", "whole_molecule": {"held_by": "1 bond between its Mo and the face's O and 1 hydrogen bond between its Cl and the face's H", "shortest_distances_Å": {"its Mo to the face's O": 2.28, "its Cl to the face's H": 2.11}, "bader_charge_of_the_bound_molecule_e": -0.04, "binding_energy_eV": {"r²SCAN+rVV10": -1.08, "rev-vdW-DF2": -0.9, "optB88-vdW": -1.18, "HSE06-D3(BJ)": -1.15, "spread": "0.28 eV (26%)"}, "vibrations": "calculated", "desorption": {"log10_prefactor_per_second_at_400_C": 17.6, "log10_rate_constant_per_second": {"r²SCAN+rVV10": [8.3, 10.4, 11.7], "rev-vdW-DF2": [10.0, 11.7, 12.8], "optB88-vdW": [7.4, 9.7, 11.1], "HSE06-D3(BJ)": [7.6, 9.9, 11.3], "spread": [2.6, 2.0, 1.7]}}}, "fastest_reaction_by_r²SCAN+rVV10_at_400_C": {"equation": "O–H* + MoCl₅ → O–MoCl₄* + HCl", "doubts": ["Some of these results are doubtful; see the notes after them."], "sort": "exchange of its Cl with the face's O–H", "lengths_at_its_top_Å": {"O–H, parting": 1.83, "H–Cl, forming": 1.31, "Mo–O, forming": 1.96}, "barrier_eV": {"r²SCAN+rVV10": 0.66, "rev-vdW-DF2": 0.6, "optB88-vdW": 0.56, "HSE06-D3(BJ)": 0.64, "spread": "0.10 eV (15%)"}, "reaction_energy_with_the_by_product_in_the_gas_eV": {"r²SCAN+rVV10": -0.2, "rev-vdW-DF2": -0.15, "optB88-vdW": -0.4, "HSE06-D3(BJ)": -0.35, "spread": "0.25 eV (125%)"}, "the_same_with_the_product_settled_to_a_lower_form_which_the_rates_do_not_use_eV": {"r²SCAN+rVV10": -0.67, "rev-vdW-DF2": -0.5, "optB88-vdW": -0.65, "HSE06-D3(BJ)": -0.72, "spread": "0.22 eV (33%)"}, "desorption_barrier_of_the_by_product_eV": {"r²SCAN+rVV10": 0.34, "rev-vdW-DF2": 0.31, "optB88-vdW": 0.4, "HSE06-D3(BJ)": 0.37, "spread": "0.09 eV (26%)"}, "vibrations": "calculated", "log10_prefactor_per_second_at_400_C": 13.3, "notes_on_the_results": {"doubts": ["Another proposed path, which might be lower, came to nothing in DFT."]}}, "log10_rate_of_the_fastest_reaction_per_site_per_second": {"r²SCAN+rVV10": [3.1, 2.3, 1.8], "rev-vdW-DF2": [2.2, 1.6, 1.2], "optB88-vdW": [4.1, 3.7, 3.1], "HSE06-D3(BJ)": [3.8, 3.0, 2.4], "spread": [1.9, 2.1, 1.9]}, "other_reactions": [{"equation": "MoCl₅ → MoCl₄* + Cl*", "no_result": "DFT followed it, but its top, its product or its rate was unsound, so its values are left out. As calculated it wasn't clearly faster than those that are given, though it might be."}]}}, "comparison": {"about": "These are calculated steps on ideal slabs, and no forecast of whether or where a film grows, even where the methods agree. A rule that we built on such steps called 22 of 50 published cases of selective deposition rightly (44%), where always saying “no selectivity” gets 25. What follows comes from the same states as the rates above. The precursor's uptake is how often an empty site gains it for at least a second. Where the bound molecule stays that long, every collision is assumed to count, less any that a calculated saddle before that state turns back. Otherwise it's the collisions times the chance of its likeliest reaction that leaves its central atom there. It has a range where a product can fall back or carry that atom off, or where the whole molecule, if it ignored its neighbours, would fill most sites but leaves within a second, as the further step that uses that state up takes a second or no time. Where r²SCAN+rVV10 has a by-product leave within that second, its calculated exit is the further step, and gives no range.", "log10_of_the_precursor's_uptake_on_H-terminated SiGe_over_that_on_SiO₂": {"r²SCAN+rVV10": [-1.1, -0.8, -0.6], "rev-vdW-DF2": [-0.3, -0.1, 0.0], "optB88-vdW": [-1.1, -1.3, -1.1], "HSE06-D3(BJ)": [0.3, 0.7, 0.7], "spread": [1.4, 2.0, 1.8]}, "at_400_C": "By r²SCAN+rVV10, on H-terminated SiGe the precursor is taken up by reacting (Ge–H* + MoCl₅ → Ge–MoCl₄* + HCl), at about 10^2 s⁻¹. On H-terminated SiGe every H is taken to stay, but some may leave as H₂ at this temperature, and the uptake at the freed atoms, which is left out, could be far faster and so overturn any lead of the other face's. On H-terminated SiGe the precursor also reacts and leaves again (Si–H* + MoCl₅ → Si–Cl* + MoHCl₄), at about 10^1 s⁻¹, which doesn't deposit its central atom but changes the face. On H-terminated SiGe the precursor also reacts and leaves again (Ge–H* + MoCl₅ → Ge–Cl* + MoHCl₄), at about 10^0 s⁻¹, which doesn't deposit its central atom but changes the face. On SiO₂ the precursor is taken up by reacting (O–H* + MoCl₅ → O–MoCl₄* + HCl), at about 10^2 s⁻¹. On SiO₂ that reaction may have an easier way than the one that is given, so the rate may be too low. Its calculated uptake is within tenfold on the two by r²SCAN+rVV10, rev-vdW-DF2 and HSE06-D3(BJ), but at least tenfold faster on SiO₂ by optB88-vdW. It's over 1 s⁻¹ on both by all 4 methods."}, "run_times": {"about": "Measured hours of all the calculations that this pair draws on, most of which other records share. A card is a GPU.", "programs": ["dft", "dft", "PET-MAD-S 1.6.0", "simple-dftd3 1.7"], "r²SCAN+rVV10": {"core_hours": 870.93}, "rev-vdW-DF2": {"core_hours": 27.21}, "optB88-vdW": {"core_hours": 27.48}, "HSE06-D3(BJ)": {"core_hours": 155.67, "card_hours": 0.06}, "ωB97M-V": {"core_hours": 2.57}, "searches, and other runs": {"core_hours": 543.4, "card_hours": 0.14}}}